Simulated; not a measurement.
{"material": "Hf0.5Zr0.5O2 with Ti on 25% of the cation sites, stress-free", "series": ["Hf0.5Zr0.5O2 with n Ti on cation sites, in a cell of 32 formula units, stress-free: the number n changes", "Hf0.5Zr0.5O2 with 8 X on cation sites, in a cell of 32 formula units, stress-free: the element X changes", "Fluorite oxides with 8 Ti on cation sites, in a cell of 32 formula units, stress-free: the host changes"], "method": "Plane-wave PAW DFT in our DFT code, with static nuclei, in a neutral periodic cell of 32 formula units, Hf12Zr12Ti8O64. Structures were searched with the learned potential PET-MAD, which also proposed the steps, and relaxed on r²SCAN+rVV10's forces at the k-point (¼, ¼, ¼). Values in r²SCAN, PBEsol and LDA are each relaxed again in that functional, on its own lattice, and HSE06's are single points on the r²SCAN+rVV10 structures. Energies, gaps and charges are taken on four k-points that include Γ, after a search for lower electronic states, which also tries spin in the main method, and in the others if the gap is narrow. A gap is between the last filled and the first empty level there, a defect's included. The smooth cutoff is centred at 570 eV, or 510 eV in HSE06. The cell's edges are free and its angles held, but for the monoclinic phase's own. The polar phase's long axis is a, its polar and spacer layers alternate along b, and its polar axis is c. Space groups are those of the pure oxides. Each phase was tested for a plateau by relaxing its atoms further, towards 0.001 eV/Å, and then its cell if they moved, and any fall of over 0.5 meV per formula unit was kept. The cations are in one fixed quasi-random arrangement. Coordinations are Hoppe's effective ones, with their weighted bond lengths. The search for the tetragonal phase leans against forms in which Hf and Zr lose their eighth bond, and of two searches for a sevenfold phase, one that keeps it whole is preferred to one that half collapses. Two cells' levels are lined up by the mean electrostatic potential at their O atoms. There is no vibrational, surface or interface energy.", "known_errors": ["The checks against measurements give mean differences, for r²SCAN+rVV10 unless another method is named. Our marks were set beforehand. A value's is in brackets, and changes between compositions or stresses have to be within 50% of their size, with 80% going the right way.", "The polar phase's lattice constants, against measured ones of HfO2 with Ce, Y or Zr and of ZrO2: 0.6% off on 16 values (mark 1%). This met our marks.", "The HSE06 gap, against a film of Hf0.5Zr0.5O2: 6% too high on 1 value (mark 10%). This met our marks.", "The tetragonal phase's energy over the monoclinic's at 0 K, against the heats of that change in hot HfO2 and ZrO2: 28% too high on 2 values (mark 30%); the change is 98% off. This missed our marks.", "Whether the dopants with which one lab found a high remanent polarisation (Y, La, Sr, Ba, Nd, Sm and Er) favour polar over monoclinic HfO2, at 6.25%, more than those with a low one (Al, Ga, In, Mg, Co and Ni): 42 of 42 pairs go the right way. This met our marks. The order within either group wasn't tested.", "Which way HfO2's phases move with more Y, Sr, Ba, Mg or Ce, against experiment: 5 of 6 go the right way. This met our marks. The wrong one is Mg's.", "Other dopants weren't checked, nor the effects of vacancies or strain.", "VASP's r²SCAN+rVV10 differs by 6% on 23 energies (of 36 meV per formula unit on average).", "In undoped crystals, on 33 energies (of 47 meV per formula unit on average), the differences from the RPA are 6% for r²SCAN+rVV10, 33% for r²SCAN, 13% for PBEsol, 35% for LDA and 50% for HSE06.", "A doped cell's stress-free phases are searched twice, the second time harder. So a lower form may remain.", "Another quasi-random arrangement of the dopants changed 84 energies between phases by 24% on average, and 28 meV per formula unit at most."], "doubts": ["Some of these results are doubtful; see the notes after them."], "energy_over_the_polar_phase_meV_per_formula_unit": {"monoclinic (P2₁/c)": {"r²SCAN+rVV10": -58.2, "PBEsol": -75.9, "LDA": -65.1, "HSE06": -84.1, "methods_agree_on_the_sign": "yes among these, but the polar phase isn't kept in r²SCAN"}, "antipolar orthorhombic (Pbca)": {"r²SCAN+rVV10": -7.2, "PBEsol": -5.8, "LDA": -10.3, "HSE06": 6.0, "methods_agree_on_the_sign": "no among these, but the polar phase isn't kept in r²SCAN"}, "non-polar orthorhombic (Pbcn)": {"r²SCAN+rVV10": 0.1, "PBEsol": 5.6, "HSE06": -64.9, "methods_agree_on_the_sign": "no among these, but the polar phase isn't kept in r²SCAN, and there is no value in LDA"}}, "lowest_of_these": {"r²SCAN+rVV10": "monoclinic", "PBEsol": "monoclinic", "LDA": "monoclinic", "HSE06": "monoclinic"}, "r²SCAN+rVV10_over_the_polar_phase_in_two_other_quasi_random_arrangements_searched_once_meV_per_formula_unit": [{"monoclinic": -53.9, "antipolar": -5.7, "tetragonal": -3.0, "Pbcn": 4.8}, {"monoclinic": -53.6, "antipolar": -4.9, "tetragonal": -15.4, "Pbcn": 1.5}], "changes": {"from": "Hf0.5Zr0.5O2, stress-free", "the monoclinic (P2₁/c) phase's energy over the polar phase's, in meV per formula unit": {"r²SCAN+rVV10": -19.3, "PBEsol": -19.5, "LDA": -20.9, "HSE06": -18.5, "methods_agree_on_the_sign": "yes among these, but the polar phase isn't kept in r²SCAN"}, "the antipolar orthorhombic (Pbca) phase's energy over the polar phase's, in meV per formula unit": {"r²SCAN+rVV10": 9.6, "PBEsol": 8.2, "LDA": 5.6, "HSE06": 16.5, "methods_agree_on_the_sign": "yes among these, but the polar phase isn't kept in r²SCAN"}, "the non-polar orthorhombic (Pbcn) phase's energy over the polar phase's, in meV per formula unit": {"r²SCAN+rVV10": -88.2, "PBEsol": -79.9, "HSE06": -84.4, "methods_agree_on_the_sign": "yes among these, but the polar phase isn't kept in r²SCAN, and there is no value in LDA"}, "the polar phase's gap, in eV": {"r²SCAN+rVV10": -1.47, "PBEsol": -1.31, "LDA": -1.35, "HSE06": -1.38, "methods_agree_on_the_sign": "yes among these, but the polar phase isn't kept in r²SCAN"}, "the polar phase's last filled and first empty levels, in eV": {"HSE06": [0.11, -1.26]}}, "phases": {"polar orthorhombic (Pca2₁)": {"search": "PET-MAD relaxed 51 starts, of which 48 kept this phase, and r²SCAN+rVV10 refined 3.", "r²SCAN+rVV10": {"a_b_c_A": [5.222, 4.955, 5.003], "volume_per_cation_site_A3": 32.36, "by_element": {"Ti": {"coordination": 5.9, "bond_A": 2.008, "bader_charge_e": 2.35}, "Hf": {"coordination": 6.7, "bond_A": 2.12, "bader_charge_e": 2.73}, "Zr": {"coordination": 6.6, "bond_A": 2.132, "bader_charge_e": 2.69}, "O": {"coordination": 3.2, "bond_A": 2.091, "bader_charge_e": -1.31}}, "mean_anion_shifts_from_fluorite_A": {"tetragonal_along_a": 0.38, "polar_along_c": 0.263, "antipolar_along_c": 0.275}, "rms_shift_from_the_pure_phase_A": 0.1}, "PBEsol": {"a_b_c_A": [5.206, 4.951, 4.995]}, "LDA": {"a_b_c_A": [5.143, 4.911, 4.949]}, "gap_eV": {"r²SCAN+rVV10": 3.11, "PBEsol": 2.72, "LDA": 2.7, "HSE06": 4.34}}, "monoclinic (P2₁/c)": {"search": "PET-MAD relaxed 51 starts, of which 51 kept this phase, and r²SCAN+rVV10 refined 2.", "r²SCAN+rVV10": {"a_b_c_A": [5.241, 5.034, 5.127], "angles_deg": [90.0, 90.0, 99.2], "volume_per_cation_site_A3": 33.37, "by_element": {"Ti": {"coordination": 5.9, "bond_A": 2.004, "bader_charge_e": 2.35}, "Hf": {"coordination": 6.7, "bond_A": 2.118, "bader_charge_e": 2.72}, "Zr": {"coordination": 6.7, "bond_A": 2.129, "bader_charge_e": 2.68}, "O": {"coordination": 3.3, "bond_A": 2.093, "bader_charge_e": -1.31}}}, "r²SCAN": {"a_b_c_A": [5.278, 5.057, 5.124], "angles_deg": [90.0, 90.0, 99.4]}, "PBEsol": {"a_b_c_A": [5.239, 5.034, 5.12], "angles_deg": [90.0, 90.0, 99.6]}, "LDA": {"a_b_c_A": [5.175, 4.985, 5.088], "angles_deg": [90.0, 90.0, 99.6]}, "gap_eV": {"r²SCAN+rVV10": 3.14, "r²SCAN": 3.16, "PBEsol": 2.76, "LDA": 2.76, "HSE06": 4.36}, "last_filled_and_first_empty_levels'_shifts_from_the_polar_phase_eV": {"HSE06": [0.06, 0.07]}}, "antipolar orthorhombic (Pbca)": {"search": "PET-MAD relaxed 51 starts, of which 51 kept this phase, and r²SCAN+rVV10 refined 2.", "r²SCAN+rVV10": {"a_b_c_A": [5.172, 4.93, 5.001], "volume_per_cation_site_A3": 31.88, "by_element": {"Ti": {"coordination": 6.5, "bond_A": 2.037, "bader_charge_e": 2.35}, "Hf": {"coordination": 6.8, "bond_A": 2.125, "bader_charge_e": 2.73}, "Zr": {"coordination": 6.8, "bond_A": 2.137, "bader_charge_e": 2.69}, "O": {"coordination": 3.4, "bond_A": 2.1, "bader_charge_e": -1.31}}}, "r²SCAN": {"a_b_c_A": [5.183, 4.944, 5.017]}, "PBEsol": {"a_b_c_A": [5.166, 4.925, 4.994]}, "LDA": {"a_b_c_A": [5.125, 4.886, 4.949]}, "gap_eV": {"r²SCAN+rVV10": 2.99, "r²SCAN": 2.98, "PBEsol": 2.6, "LDA": 2.61, "HSE06": 4.22}, "last_filled_and_first_empty_levels'_shifts_from_the_polar_phase_eV": {"HSE06": [-0.08, -0.2]}}, "tetragonal (P4₂/nmc)": {"search": "PET-MAD relaxed 43 starts, of which 3 kept this phase, and r²SCAN+rVV10 refined 2.", "not_found": "In r²SCAN+rVV10 it distorted past our own limits for counting it as that phase. It ended 0.33 Å rms from the pure tetragonal phase, with 2 atoms over 0.7 Å from its sites, and 35% of the way to the polar phase. That end lies at -16.0 meV per formula unit from the polar phase."}, "non-polar orthorhombic (Pbcn)": {"search": "PET-MAD relaxed 51 starts, of which 51 kept this phase, and r²SCAN+rVV10 refined 2.", "r²SCAN+rVV10": {"a_b_c_A": [5.639, 4.858, 5.118], "volume_per_cation_site_A3": 35.05, "by_element": {"Ti": {"coordination": 5.5, "bond_A": 1.958, "bader_charge_e": 2.37}, "Hf": {"coordination": 5.8, "bond_A": 2.073, "bader_charge_e": 2.73}, "Zr": {"coordination": 5.7, "bond_A": 2.087, "bader_charge_e": 2.7}, "O": {"coordination": 2.8, "bond_A": 2.044, "bader_charge_e": -1.31}}}, "r²SCAN": {"a_b_c_A": [5.675, 4.857, 5.138]}, "PBEsol": {"a_b_c_A": [5.642, 4.854, 5.111]}, "gap_eV": {"r²SCAN+rVV10": 3.66, "r²SCAN": 3.62, "PBEsol": 3.26, "HSE06": 4.9}, "last_filled_and_first_empty_levels'_shifts_from_the_polar_phase_eV": {"HSE06": [-0.36, 0.2]}}}, "r²SCAN+rVV10_structure_of_the_polar_phase": {"cell_A": [[10.443, 0.0, 0.0], [0.0, 9.911, 0.0], [0.0, 0.0, 10.006]], "fractional_positions": {"Ti": "0.0191 0.0017 0.0015; 0.2305 0.5085 0.2534; 0.4864 0.2544 0.2546; 0.5270 0.5001 0.5081; 0.4856 0.7393 0.7446; 0.7303 0.5044 0.2538; 0.7327 0.5116 0.7505; 0.7667 0.7419 0.0030", "Hf": "0.0130 0.0094 0.4995; 0.9836 0.2411 0.7536; 0.0133 0.5089 0.4978; 0.9833 0.7416 0.2448; 0.2658 0.2463 0.5006; 0.2652 0.7388 0.4957; 0.4854 0.2404 0.7525; 0.5209 0.5137 0.9929; 0.4826 0.7353 0.2492; 0.7339 0.0043 0.7538; 0.7645 0.2422 0.9978; 0.7627 0.2452 0.5021", "Zr": "0.9855 0.2429 0.2491; 0.0157 0.5112 0.0013; 0.9807 0.7418 0.7483; 0.2374 0.0117 0.2502; 0.2342 0.0053 0.7521; 0.2665 0.2470 0.0047; 0.2365 0.5101 0.7450; 0.2701 0.7392 0.9941; 0.5123 0.0049 0.0072; 0.5128 0.0105 0.4950; 0.7358 0.0087 0.2460; 0.7602 0.7374 0.4969", "O": "0.1380 0.1462 0.1276; 0.1142 0.1471 0.3775; 0.1351 0.1468 0.6268; 0.1080 0.1392 0.8807; 0.0689 0.4142 0.1838; 0.1852 0.4146 0.4265; 0.0665 0.4092 0.6781; 0.1860 0.4120 0.9268; 0.1439 0.6419 0.1296; 0.1085 0.6448 0.3741; 0.1339 0.6449 0.6227; 0.1148 0.6474 0.8750; 0.0638 0.9136 0.1726; 0.1806 0.9102 0.4274; 0.0655 0.9104 0.6771; 0.1780 0.9123 0.9349; 0.3950 0.1255 0.1339; 0.3660 0.1165 0.3771; 0.3851 0.1034 0.6288; 0.3625 0.1078 0.8808; 0.3169 0.3550 0.1932; 0.4413 0.3530 0.4334; 0.3199 0.3398 0.6797; 0.4367 0.3431 0.9287; 0.3915 0.6090 0.1156; 0.3493 0.6100 0.3584; 0.3977 0.6069 0.6113; 0.3718 0.6049 0.8647; 0.3239 0.8512 0.1659; 0.4271 0.8435 0.4221; 0.3176 0.8311 0.6827; 0.4358 0.8407 0.9153; 0.6388 0.1468 0.1261; 0.6099 0.1568 0.3724; 0.6342 0.1388 0.6273; 0.6136 0.1376 0.8776; 0.5657 0.4030 0.1829; 0.6857 0.4163 0.4253; 0.5715 0.4073 0.6708; 0.6844 0.4112 0.9165; 0.6461 0.6369 0.1251; 0.6047 0.6376 0.3800; 0.6402 0.6341 0.6298; 0.6127 0.6509 0.8693; 0.5658 0.9083 0.1836; 0.6803 0.9124 0.4296; 0.5646 0.8932 0.6807; 0.6891 0.8989 0.9385; 0.8900 0.1086 0.1195; 0.8621 0.1081 0.3755; 0.8824 0.1105 0.6259; 0.8611 0.1066 0.8743; 0.8119 0.3557 0.1822; 0.9321 0.3382 0.4344; 0.8120 0.3527 0.6855; 0.9344 0.3409 0.9343; 0.8875 0.6132 0.1172; 0.8568 0.6010 0.3642; 0.8831 0.6048 0.6221; 0.8534 0.6142 0.8718; 0.8123 0.8373 0.1727; 0.9293 0.8407 0.4241; 0.8172 0.8428 0.6750; 0.9342 0.8497 0.9360"}}, "notes_on_the_results": {"doubts": ["In r²SCAN, the polar phase relaxed to a structure nearer to the Pbcn phase. It ended 0.10 Å rms from the pure Pbcn phase, with 0 atoms over 0.7 Å from its sites, and 1% of the way to the monoclinic phase.", "In LDA, the Pbcn phase relaxed to a structure nearer to the polar phase. It ended 0.10 Å rms from the pure polar phase, with 0 atoms over 0.7 Å from its sites, and 5% of the way to the Pbcn phase."]}, "run_times": ["one phase's search with PET-MAD, and its r²SCAN+rVV10 relaxations in our DFT code, 20 runs (96 atoms): 108 to 1,335 s each on 8 vCPUs (AMD EPYC, Intel Xeon).", "tighter r²SCAN+rVV10 relaxations of the phases in our DFT code, 14 runs (96 atoms): 50 to 280 s each on 8 vCPUs (AMD EPYC, Intel Xeon).", "r²SCAN+rVV10 single points in our DFT code, with a search for lower electronic states and Bader charges (96 atoms): 682 s on 16 vCPUs (AMD EPYC 9R45).", "the phases, bands and saddle relaxed again in r²SCAN, in our DFT code, with steps from PET-MAD (96 atoms): 921 s on 8 vCPUs (Intel Xeon).", "tighter r²SCAN relaxations of the phases in our DFT code (96 atoms): 466 s on 8 vCPUs (Intel Xeon).", "r²SCAN single points in our DFT code, with a search for lower electronic states (96 atoms): 174 s on 16 vCPUs (Intel Xeon 6975P-C).", "the phases, bands and saddle relaxed again in PBEsol, in our DFT code, with steps from PET-MAD (96 atoms): 2,868 s on 8 vCPUs (Intel Xeon).", "tighter PBEsol relaxations of the phases in our DFT code (96 atoms): 464 s on 8 vCPUs (Intel Xeon).", "PBEsol single points in our DFT code, with a search for lower electronic states (96 atoms): 166 s on 16 vCPUs (Intel Xeon).", "the phases, bands and saddle relaxed again in LDA, in our DFT code, with steps from PET-MAD (96 atoms): 1,478 s on 8 vCPUs (AMD EPYC).", "tighter LDA relaxations of the phases in our DFT code (96 atoms): 311 s on 8 vCPUs (Intel Xeon).", "LDA single points in our DFT code, with a search for lower electronic states (96 atoms): 81 s on 16 vCPUs (AMD EPYC).", "HSE06 single points in our DFT code, with a search for lower electronic states, 3 runs (96 atoms): 39 to 80 s each on one H100.", "r²SCAN+rVV10 single points in our DFT code, with a search for lower electronic states, 2 runs (96 atoms): 372 to 384 s each on 16 vCPUs (AMD EPYC, Intel Xeon)."]}